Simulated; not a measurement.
{"formula": "PtSe4", "space_group": "P2_1/c", "property": "one free layer's structure and bands, and the energy to peel it off the crystal", "method": {"name": "r²SCAN+rVV10", "program": "dft", "known_error": "In our tests its exfoliation energies lay within the wide scatter of measurements for three crystals and 35% under the one measurement for a fourth, and of gapless layers only graphene has been compared, whose work function it put 0.3 eV too low."}, "notes": ["The layer's values leave out spin–orbit coupling.", "The shortest contact between the crystal's layers is Se–Se.", "The layer was relaxed with about 14 Å of vacuum between its images, keeping its symmetry, and wasn't tested for distortions or unstable vibrations. Its cell is converged to about 0.3% by its stress, with any steps made between relaxations in fixed cells.", "The space group and the ground state are the bulk crystal's, as are the sizes of the errors in the later notes, though their warnings about the method hold for the layer too."], "caution": "Some of these results are doubtful; see the notes after them.", "structure": {"free_layer": {"layer_group_in_its_standard_setting": "p2_1/b11", "cell": {"a": 4.97, "b": 6.916, "gamma": 90.0}, "columns": ["element", "x", "y", "height_Å"], "atoms": [["Pt", 0.0, 0.0, 0.0], ["Pt", 0.5, 0.5, 0.0], ["Se", 0.1754, 0.5275, -1.902], ["Se", 0.3246, 0.0275, -1.902], ["Se", 0.6923, 0.2235, -1.323], ["Se", 0.8077, 0.7235, -1.323], ["Se", 0.1923, 0.2765, 1.323], ["Se", 0.3077, 0.7765, 1.323], ["Se", 0.6754, 0.9725, 1.902], ["Se", 0.8246, 0.4725, 1.902]], "relaxed_in": "r²SCAN+rVV10"}, "bulk_crystal": {"cell": {"a": 6.639, "b": 4.978, "c": 6.886, "beta": 91.82}, "sites": [["Pt", "2a", 0, 0, 0], ["Se", "4e", 0.2007, 0.1945, 0.2816], ["Se", "4e", 0.2866, 0.6763, 0.9822]], "relaxed_in": "r²SCAN+rVV10", "starting_structure": "a calculated one from the Alexandria database"}}, "values": {"exfoliation_energy_meV_per_Å2": 24.2, "exfoliation_energy_meV_per_atom": 83, "layer_band_gap_eV": 0.0, "layer_states_at_fermi_level_per_eV_per_atom": 0.27, "layer_band_overlap_eV": 0.08, "layer_work_function_eV": 5.05, "layer_magnetic_order": "none", "layer_thickness_between_outermost_nuclei_Å": 3.8, "layer_strain_when_freed_percent": {"least": -0.2, "greatest": 0.4}, "layer_spacing_in_the_crystal_Å": 6.64, "shortest_contact_between_layers_Å": 3.34}, "ground_state": {"method": "r²SCAN+rVV10", "program": "dft", "energy_above_hull_meV_per_atom": 64, "magnetic_order": "none"}, "notes_on_the_results": {"notes": ["The layer's bands overlap only slightly, and the method makes gaps too narrow, so the real layer may have one."]}, "run_times": {"this_property": ["r²SCAN+rVV10 single point, 15 runs (10 atoms): from 9 s (88 k-points, cell with vacuum) to 35 s (880 k-points) on 16 vCPUs, summing to 5.4 min.", "r²SCAN+rVV10 relaxation in a fixed cell, 4 runs (10 atoms, 88 k-points, cell with vacuum): from 15 s (6 steps) to 24 s (5 steps) on 16 vCPUs, summing to 71 s.", "r²SCAN+rVV10 single point with band energies, 3 runs (10 atoms, 88 k-points, cell with vacuum): from 14 s (bands at 30 k-points) to 20 s (bands at 36 k-points) on 16 vCPUs, summing to 53 s.", "Together these used 2.0 vCPU-hours."]}}